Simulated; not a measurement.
{"formula": "Eu(OH)Br·2H2O", "space_group": "P4/nmm", "property": "effective masses", "method": {"name": "r²SCAN+rVV10 without spin–orbit coupling or phonons, as the bare bands' conductivity masses, averaged over each edge's carriers at 300 K", "program": "The DFT code and BoltzTraP2 26.3.1", "known_error": "We have no test on magnets or on bands as narrow as its holes', whose masses depend strongly on the functional, and whose real carriers often hop as small polarons."}, "notes": ["A carrier's mass is the harmonic mean over directions.", "The distance to the next band is the least at one k-point, among the states within 0.1 eV of the edge.", "A density-of-states mass is that of one band with both spins which would hold as many carriers.", "Spin–orbit coupling on its heavy atoms can change the masses markedly.", "The moments are held in their order, which a real crystal may have lost at 300 K. Another order, even of nearly the same energy, can halve or double a heavy mass.", "Values are capped at 50 mₑ. A heavier mass is only rough, and the interpolation's noise can make it far too light.", "r²SCAN+rVV10 puts europium's filled 4f states too high, so the holes here may be theirs where a real crystal's aren't.", "The remaining notes are on the crystal's structure and ground state.", "r²SCAN can make the volume of a compound of divalent Eu 5% too small.", "r²SCAN puts europium's filled 4f states too high, so the real gap may be much wider than r²SCAN's.", "r²SCAN+rVV10 can choose the wrong magnetic order, or give one to a crystal that really has none."], "caution": "Some of these results are doubtful; see the notes after them.", "structure": {"origin_choice": 2, "cell": {"a": 4.366, "c": 11.215}, "sites": [["Eu", "2c", 0.25, 0.25, 0.1879], ["O", "2c", 0.25, 0.25, 0.5614], ["O", "4f", 0.75, 0.25, 0.3186], ["H", "2c", 0.25, 0.25, 0.4757], ["H", "8i", 0.25, 0.5667, 0.6267], ["Br", "2c", 0.25, 0.25, 0.9056]], "relaxed_in": "r²SCAN+rVV10", "starting_structure": "a calculated one from the Open Quantum Materials Database"}, "values": {"electron_mass_mₑ": 0.43, "electron_masses_by_direction_mₑ": {"in the ab plane": 0.44, "along c": 0.41}, "electron_density_of_states_mass_mₑ": 0.26, "effective_density_of_conduction_states_at_300_K_per_cm3": 3.4e+18, "conduction_bottom_at": "Γ", "distance_to_the_next_conduction_band_of_its_spin_eV": 0.42, "distance_to_the_conduction_bottom_of_the_other_spin_eV": 0.22, "hole_mass_mₑ": "over 50", "hole_masses_by_direction_mₑ": {"in the ab plane": "over 50", "along c": "over 50"}, "hole_density_of_states_mass_mₑ": 39, "effective_density_of_valence_states_at_300_K_per_cm3": 6.1e+21, "valence_top_at": "M", "distance_to_the_next_valence_band_of_its_spin_eV": 0.0, "distance_to_the_valence_top_of_the_other_spin_eV": "over 3"}, "ground_state": {"method": "r²SCAN+rVV10", "program": "dft", "energy_above_hull_meV_per_atom": 0, "magnetic_order": "ferromagnetic", "kind_of_order_is_decided_in_this_method": false}, "notes_on_the_results": {"notes": ["Holes, whose edge lies at M: 140 mₑ in the ab plane and over 9600 along c, with a harmonic mean of 210. Their density-of-states mass, that of one band with both spins which would hold as many carriers as all their valleys do, is 39.1 mₑ. Two bands of one spin meet at the edge, to within 5 meV. The other spin's edge lies about 4.13 eV lower.", "The gap of these bands, 1.15 eV, is well under HSE06's, 3.37, so their edges may be other states than the real ones, or have other shapes.", "The remaining notes are on the crystal's structure and ground state.", "The magnetic order is undecided, since the lowest states are too close to rank with confidence.", "The gap depends on the order: in r²SCAN+rVV10 and on the same k-points, another state, with opposed spins and no net moment, has a gap that is 0.09 eV wider."]}, "run_times": {"this_property": ["r²SCAN+rVV10 single point with band energies, 7 runs (20 atoms, 196 k-points, spin-polarised): from 5 s (bands at 1 k-point) to 33 s (bands at 320 k-points) on 16 vCPUs, summing to 96 s.", "BoltzTraP2, band interpolation and Boltzmann transport (20 atoms, 17 bands, 120 irreducible k-points): 14 s on 4 vCPUs (AMD EPYC).", "Together these used 27 vCPU-minutes."]}}